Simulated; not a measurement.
{"formula": "LaPdBi", "space_group": "F-43m", "property": "relaxed structure and ground state", "method": {"name": "vdW-DF-cx", "program": "VASP 6.6.1", "in_general": "The crystal is relaxed with density functional theory in VASP, a plane-wave PAW code, using vdW-DF-cx, a nonlocal van der Waals functional, with spin. DFT starts from a learned potential's guess (PET-MAD or PET-OMat) where that lies near the starting structure, and from the starting structure too where the guess goes far. A few collinear magnetic orders are tried wherever a moment survives, and the relaxation keeps the starting symmetry unless such an order lowers it. All this is at 0 K, for perfectly ordered crystals, without zero-point energy, spin–orbit coupling or a Hubbard U. VASP gives the energies, forces and stresses, and our own optimiser moves the atoms and the cell, with the stress corrected for the finite cutoff.", "caveats": ["Spin–orbit coupling, which is left out, may narrow or close this gap. In our tests on 266 insulators with bismuth, pooled over methods from PBE and r²SCAN to hybrids and G₀W₀, it took 0.45 eV off the gap in the median, and up to 1.7."]}, "values": {"volume_Å3_per_atom": 26.85, "density_g_per_cm3": 9.37, "formation_energy_eV_per_atom": -0.974, "band_gap_eV": 0.28, "least_direct_gap_eV": 0.43, "magnetic_order": "none"}, "structure": {"cell": {"a": 6.855}, "sites": [["La", "4a", 0, 0, 0], ["Pd", "4c", 0.25, 0.25, 0.25], ["Bi", "4b", 0.5, 0.5, 0.5]], "relaxed_in": "vdW-DF-cx", "starting_structure": "a calculated one from the Materials Project", "before_relaxation": {"space_group": "F-43m", "cell": {"a": 6.925}, "sites": [["La", "4a", 0, 0, 0], ["Pd", "4c", 0.25, 0.25, 0.25], ["Bi", "4b", 0.5, 0.5, 0.5]]}}, "notes_on_the_results": {"notes": ["Relaxed LaPdBi: space group F-43m, 3 atoms in the primitive cell, 26.85 Å³ per atom, 9.37 g/cm³", "Neighbours: La has 4 Pd at 2.97 Å and 6 Bi at 3.43 Å. Pd has 4 La at 2.97 Å and 4 Bi at 2.97 Å. Bi has 4 Pd at 2.97 Å and 6 La at 3.43 Å.", "Formation energy: −0.974 eV per atom, from double hcp La (space group P6_3/mmc), fcc Pd (space group Fm-3m) and rhombohedral Bi (space group R-3m).", "Magnetism: no moments survive from a start with parallel spins.", "Band gap (vdW-DF-cx): 0.28 eV, indirect, from Γ to a point near k = (0.73, 0, 0). The least direct gap is 0.43 eV, at Γ. Spin–orbit coupling, which is left out, may narrow or close this gap. In our tests on 266 insulators with bismuth, pooled over methods from PBE and r²SCAN to hybrids and G₀W₀, it took 0.45 eV off the gap in the median, and up to 1.7. Here k is in the reciprocal axes of the conventional cell."]}, "run_times": {"this_calculation": ["VASP, vdW-DF-cx single point, 2 runs (3 atoms): 24 s (4×4×4 k-mesh, spin-polarised, light settings) and 32 s (6×6×6 k-mesh) on 16 vCPUs.", "The learned potential PET-OMat, finite-difference Hessian to precondition DFT's relaxation (3 atoms): 9 s on 4 vCPUs (Intel Xeon).", "VASP, vdW-DF-cx relaxation (3 atoms, 5×5×5 k-mesh, 3 steps): 37 s on 16 vCPUs (AMD EPYC).", "VASP, vdW-DF-cx single point with band energies (3 atoms, 6×6×6 k-mesh, bands at 77 k-points): 43 s on 16 vCPUs (Intel Xeon).", "Together these used 37 vCPU-minutes."]}}